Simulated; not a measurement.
{"formula": "C28H22CuN4O6", "space_group": "P-1", "property": "relaxed structure and formation energy", "method": {"name": "r²SCAN+rVV10", "program": "dft", "known_error": "On molecular and organic crystals with hydrogen in our tests, none with a Hubbard U, it put 14 formation energies 0.1 eV per atom below their measured enthalpies, and made volumes 5% too small, on average. Its competing phases and elements may have used any of our builds. Put on one zero, their energies agreed within 0.13 meV per atom in nine of ten, but about one magnetic run in fifty ended in another state."}, "notes": ["The hull is built from a list of measured and predicted phases of these elements, in the same method. Most of those were relaxed by a learned potential and then loosely by DFT, which in a few left the potential's cell as it was.", "In our tests the cohesive energies of 22 transition metals missed by 0.4 eV per atom on average, and a compound carries its elements' errors in proportion.", "The formation energy leaves out zero-point energy, which matters with so much hydrogen.", "The cohesive energy is relative to free atoms, and not to free molecules.", "An organic compound can lie far above the hull and still keep, since its bonds change only over high barriers.", "The groups are judged by their atoms' distances, and leave out bonds to metals.", "A label such as N1 counts that element's sites, in the structure's order.", "The formation energy is relative to N₂ molecules, H₂ molecules, fcc Cu, graphite and O₂ molecules.", "Our list of phases has no other structure of this formula, so none was compared.", "r²SCAN binds monovalent Cu in oxides too weakly against divalent Cu and the metal, by about 0.1 eV for each Cu atom in our test against measurement. So it makes Cu₂O unstable against CuO and Cu, though the real one is stable.", "Without a U, the gap in r²SCAN+rVV10 of a compound with moments on an open d shell can be several times too narrow.", "r²SCAN+rVV10 can choose the wrong magnetic order, or give one to a crystal that really has none."], "caution": "Some of these results are doubtful; see the notes after them.", "structure": {"cell": {"a": 8.15, "b": 8.172, "c": 10.934, "alpha": 69.1, "beta": 75.6, "gamma": 59.66}, "sites": [["N", "2i", 0.2719, 0.8669, 0.0346], ["N", "2i", 0.416, 0.3036, 0.9883], ["H", "2i", 0.1512, 0.3354, 0.087], ["H", "2i", 0.1544, 0.5028, 0.6604], ["H", "2i", 0.1699, 0.7774, 0.636], ["H", "2i", 0.1482, 0.5494, 0.9609], ["H", "2i", 0.2373, 0.481, 0.1121], ["H", "2i", 0.26, 0.9614, 0.1985], ["H", "2i", 0.2897, 0.6586, 0.4474], ["H", "2i", 0.3829, 0.1976, 0.2939], ["H", "2i", 0.4039, 0.5068, 0.2656], ["H", "2i", 0.4089, 0.7123, 0.8867], ["H", "2i", 0.3476, 0.2475, 0.8353], ["Cu", "1a", 0, 0, 0], ["C", "2i", 0.1237, 0.1717, 0.7207], ["C", "2i", 0.1213, 0.9817, 0.7347], ["C", "2i", 0.1762, 0.9107, 0.6267], ["C", "2i", 0.1971, 0.2663, 0.5946], ["C", "2i", 0.207, 0.4381, 0.5789], ["C", "2i", 0.2262, 0.4243, 0.0401], ["C", "2i", 0.2471, 1.0008, 0.5026], ["C", "2i", 0.2597, 0.1819, 0.4898], ["C", "2i", 0.2812, 0.5248, 0.4605], ["C", "2i", 0.3337, 0.2686, 0.372], ["C", "2i", 0.3474, 0.881, 0.1275], ["C", "2i", 0.3451, 0.4387, 0.3575], ["C", "2i", 0.4183, 0.7547, 0.9664], ["C", "2i", 0.4583, 0.2244, 0.8861], ["O", "2i", 0.0675, 0.2395, 0.8157], ["O", "2i", 0.0688, 0.8943, 0.8482], ["O", "2i", 0.2996, 0.9333, 0.4069]], "relaxed_in": "r²SCAN+rVV10", "before_relaxation": {"source": "a measured one from the Crystallography Open Database", "space_group": "P-1", "cell": {"a": 8.234, "b": 8.284, "c": 11.321, "alpha": 69.66, "beta": 72.2, "gamma": 61.08}, "sites": [["N", "2i", 0.2593, 0.8776, 0.0445], ["N", "2i", 0.4349, 0.2839, 0.9648], ["H", "2i", 0.1649, 0.3301, 0.0304], ["H", "2i", 0.1779, 0.4751, 0.6402], ["H", "2i", 0.1855, 0.776, 0.6519], ["H", "2i", 0.1901, 0.5132, 0.9432], ["H", "2i", 0.2295, 0.437, 0.0839], ["H", "2i", 0.2339, 0.9642, 0.2008], ["H", "2i", 0.2783, 0.625, 0.4361], ["H", "2i", 0.346, 0.2074, 0.2996], ["H", "2i", 0.3563, 0.4913, 0.2685], ["H", "2i", 0.4253, 0.7285, 0.9118], ["H", "2i", 0.4287, 0.2156, 0.8095], ["Cu", "1a", 0, 0, 0], ["C", "2i", 0.1414, 0.1527, 0.7236], ["C", "2i", 0.1427, 0.9619, 0.7422], ["C", "2i", 0.1902, 0.8908, 0.6393], ["C", "2i", 0.2032, 0.2501, 0.5924], ["C", "2i", 0.2118, 0.4208, 0.572], ["C", "2i", 0.2379, 0.4012, 0.0094], ["C", "2i", 0.248, 0.9842, 0.5107], ["C", "2i", 0.2543, 0.1684, 0.4908], ["C", "2i", 0.271, 0.5111, 0.4501], ["C", "2i", 0.3121, 0.2604, 0.3684], ["C", "2i", 0.3144, 0.8943, 0.1406], ["C", "2i", 0.3186, 0.4299, 0.3504], ["C", "2i", 0.4181, 0.7662, 0.9824], ["C", "2i", 0.4997, 0.2041, 0.8644], ["O", "2i", 0.0912, 0.2219, 0.8141], ["O", "2i", 0.0988, 0.8756, 0.8578], ["O", "2i", 0.2925, 0.9152, 0.4193]]}}, "values": {"formation_energy_eV_per_atom": -0.163, "energy_above_hull_meV_per_atom": 240, "cohesive_energy_eV_per_atom": 5.21, "band_gap_eV": 1.5, "gap_is_direct": false, "least_direct_gap_eV": 1.53, "density_g_per_cm3": 1.63, "volume_Å3_per_atom": 9.59, "magnetic_order": "ferromagnetic", "kind_of_order_is_decided_in_this_method": false, "net_moment_μB_per_formula_unit": 1.0, "covalent_groups_of_non_metals_per_formula_unit": {"C4H6N2": 2, "C10H5O3": 2}, "dimensions_of_bonding": 0, "is_polar": false, "nearest_neighbours_Å": {"H–C": 1.08, "C–O": 1.23, "N–C": 1.33, "C–C": 1.37, "Cu–O": 1.97}, "neighbours": {"N1": "2 C at 1.33 and 1.37 Å (107° apart) and 1 Cu at 1.98 Å", "N2": "3 C (1 at 1.35, 1 at 1.37 and 1 at 1.45 Å)", "H1, H2, H3, H4, H5, H6, H7, H8, H9, H10 and H11": "1 C at 1.08 to 1.09 Å", "Cu": "4 O (2 at 1.97 and 2 at 2.43 Å) and 2 N at 1.98 Å [CuO₄N₂ octahedron, uneven bonds, angles 75 to 105°]", "C1, C2 and C7": "1 O at 1.23 to 1.28 Å and 2 C at 1.38 to 1.51 Å", "C3, C5, C9, C10 and C12": "1 H at 1.08 to 1.09 Å and 2 C at 1.38 to 1.43 Å (C–C–C 119 to 123°)", "C4 and C8": "3 C at 1.39 to 1.49 Å", "C6": "3 H at 1.09 Å and 1 N at 1.45 Å", "C11 and C14": "1 H at 1.08 Å, 1 C at 1.37 Å and 1 N at 1.37 Å (C–C–N 106 to 109°)", "C13": "1 H at 1.08 Å and 2 N at 1.33 and 1.35 Å (N–C–N 111°)", "O1": "1 C at 1.23 Å and 1 Cu at 2.43 Å (C–O–Cu 107°)", "O2": "1 C at 1.28 Å and 1 Cu at 1.97 Å (C–O–Cu 121°)", "O3": "1 C at 1.24 Å"}, "lowest_mixture_of_other_formulas": [{"formula": "C", "share_of_atoms": 0.451}, {"formula": "NH3·H2O", "space_group": "Pbca", "share_of_atoms": 0.344, "formation_energy_eV_per_atom": -0.675}, {"formula": "(NH4)2CO3·H2O", "space_group": "Pnma", "share_of_atoms": 0.139, "formation_energy_eV_per_atom": -0.855, "structure_is_from": "OQMD"}, {"formula": "H2O", "space_group": "R-3", "share_of_atoms": 0.049, "formation_energy_eV_per_atom": -1.067, "structure_is_from": "the Materials Project"}, {"formula": "Cu", "share_of_atoms": 0.016}], "energy_above_that_mixture_meV_per_atom": 240}, "measured": ["Measured at an unlisted temperature: a = 8.234 Å, b = 8.284 Å, c = 11.321 Å, α = 69.66°, β = 72.20° and γ = 61.08° (Casanova et al., New Journal of Chemistry, 2013; COD 7053079). The relaxed volume is 6.4% smaller. In the measured cell, the relaxed fractional coordinates put the farthest atom 0.63 Å from its measured place."], "notes_on_the_results": {"notes": ["DFT reaches this structure both by itself and after a learned potential has taken the relaxation's first steps. No distortion of lower symmetry was looked for, except any that an order of spins or orbitals brings, so the crystal may be unstable against one.", "The crystal's relaxation moved far from the starting structure.", "Its volume ends 6% smaller than in the measured structure from which it began. The calculation leaves out thermal and zero-point expansion.", "The strongest bonds, judged by their lengths, form separate CuC₂₈O₆N₄H₂₂ groups, and the shortest contact between those is H–O at 2.17 Å. Between atoms other than H it is C–O at 3.14 Å.", "The magnetic order is undecided, since the lowest states are too close to rank with confidence. The spins lie 8.1 Å or more apart and hardly couple, so they would be paramagnetic at all but the lowest temperatures.", "The band gap is indirect, from the zone-boundary point k = (0, 0.5, 0) to a point near k = (0.4, 0.13, 0.42). Both edges of the gap belong to the majority spin. The least direct gap within one spin lies at the zone-boundary point k = (0.5, 0, 0.5). Here k is in the reciprocal axes of the conventional cell."]}, "run_times": {"relaxation_and_ground_state": ["The learned potential PET-MAD, first guess at the structure, which DFT may not use (61 atoms): 57 s on 4 vCPUs (AMD EPYC).", "r²SCAN+rVV10 single point, 21 runs: from 6 s (61 atoms, 12 k-points, light settings) to 30 s (122 atoms, 16 k-points, spin-polarised, light settings) on 16 vCPUs, summing to 5.8 min.", "r²SCAN+rVV10 relaxation, 9 runs (spin-polarised): from 15 s (61 atoms, 12 k-points, 2 steps) to 3.6 min (122 atoms, 12 k-points, 21 steps) on 16 vCPUs, summing to 11 min.", "r²SCAN+rVV10 single point with band energies, 2 runs (61 atoms, 80 k-points, spin-polarised): 79 s (bands at 98 k-points) and 98 s (bands at 61 k-points) on 16 vCPUs.", "Together these used 5.4 vCPU-hours."]}}